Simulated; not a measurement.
{"formula": "NdAgP4O12", "space_group": "P2_1/c", "property": "orbital make-up of the electronic states", "method": {"name": "r²SCAN, with Löwdin's projections of the states", "program": "our DFT code", "known_error": "In our tests on 61 crystals, our DFT code and VASP agreed within 0.05 eV on a centre and 1 point on a share nine times in ten, but another choice of orbitals often changes a share by 10 to 60% of itself, and typically moves a centre by 0.1 eV, or by 0.3 for an early metal's d and 0.7 for a metal's p."}, "notes": ["Our DFT code projects the states on free atoms' orbitals, made orthogonal by Löwdin's method, and our own script averages over energy, so counts and shares are approximate.", "A shell's centre is the mean energy of the middle 80% of its filled states, over all its element's atoms, and its marks are the means around their 10% and 90% points. Its count includes its share of the bonds, so a formally empty shell has one too.", "Energies are from the valence-band top, and states are counted down to −12 eV. A shell may have gaps between its marks, so its centre is a mean and needn't be a level. Weight in a distant band can pull a mark far out, and the centre too.", "The shares of the highest filled and the lowest empty state are means over any states that are degenerate with them. Those within 0.3 eV can differ, since a flatter band nearby can outweigh that state.", "The d shell of Nd is wide enough to take in part of the neighbours' states, so its weight in the filled states can be too high.", "The remaining notes are on the crystal's structure and ground state.", "Nd is calculated as trivalent, with its 4f electrons held in the core, so their moment and levels are left out. Its PAW file is pslibrary's, regenerated with an added f projector that was set by agreement with VASP.", "r²SCAN puts Cu's and Ag's filled d levels too high, so such a compound's gap is typically 0.8 to 1.5 eV too narrow, and can close."], "caution": "Some of these results are doubtful; see the notes after them.", "values": {"filled_shells": {"Ag 4d": {"electrons_per_atom": 10.0, "centre_eV": -0.72, "lower_mark_eV": -2.5, "upper_mark_eV": -0.1}, "Nd 5d": {"electrons_per_atom": 1.1, "centre_eV": -4.63, "lower_mark_eV": -6.8, "upper_mark_eV": -2.1}, "P 3p": {"electrons_per_atom": 1.1, "centre_eV": -6.46, "lower_mark_eV": -10.4, "upper_mark_eV": -3.0}, "O 2p": {"electrons_per_atom": 4.9, "centre_eV": -3.83, "lower_mark_eV": -7.5, "upper_mark_eV": -1.7}}, "shares_within_0.3_eV_of_the_valence_band_top_percent": {"Ag 4d": 73, "O 2p": 24, "P 3p": 1, "the rest": 2}, "shares_within_0.3_eV_of_the_conduction_band_bottom_percent": {"O 2p": 5, "Nd 5d": 1, "P 3p": 1, "the rest": 93}, "shares_of_the_highest_filled_state_percent": {"Ag 4d": 68, "O 2p": 29, "P 3p": 1, "the rest": 2}, "shares_of_the_lowest_empty_state_percent": {"O 2p": 4, "Nd 5d": 1, "the rest": 95}}, "structure": {"cell": {"a": 7.275, "b": 13.174, "c": 12.279, "beta": 125.76}, "sites": [["Ag", "4e", 0.0658, 0.2254, 0.067], ["Nd", "4e", 0.4631, 0.2167, 0.9767], ["P", "4e", 0.0078, 0.5994, 0.2548], ["P", "4e", 0.1147, 0.6142, 0.7365], ["P", "4e", 0.3418, 0.6273, 0.1949], ["P", "4e", 0.4328, 0.0888, 0.6988], ["O", "4e", 0.0778, 0.514, 0.7931], ["O", "4e", 0.0967, 0.622, 0.1654], ["O", "4e", 0.0945, 0.1428, 0.8968], ["O", "4e", 0.1937, 0.6044, 0.4015], ["O", "4e", 0.1963, 0.1647, 0.2964], ["O", "4e", 0.2141, 0.6902, 0.8462], ["O", "4e", 0.2968, 0.5795, 0.7105], ["O", "4e", 0.3259, 0.7102, 0.1068], ["O", "4e", 0.3494, 0.1597, 0.584], ["O", "4e", 0.3549, 0.5225, 0.1344], ["O", "4e", 0.365, 0.1079, 0.7904], ["O", "4e", 0.4791, 0.1321, 0.1581]], "relaxed_in": "r²SCAN", "starting_structure": "a measured one from the Crystallography Open Database"}, "ground_state": {"method": "r²SCAN", "program": "our DFT code", "energy_above_hull_meV_per_atom": 0, "magnetic_order_without_4f_moments": "none"}, "notes_on_the_results": {"notes": ["What a shell has below the lowest energy that is counted, as in the 2s bands of N, O and F, is left out, so its count can be short. That limit may run through a band here, so the marks and centres of P 3p may depend on it.", "The rest of the states lies in shells that aren't named, such as most elements' outer s, or in no orbital, as between the atoms. At the conduction-band bottom it is so large that the named shells are a poor description. Most metals' empty p shells aren't projected on, so their neighbours' counts and shares take in part of that weight."]}, "run_times": {"this_property": ["Our DFT code, r²SCAN single point with density of states (72 atoms, 36 k-points, 240-point k-mesh for the density of states): 6.3 min on 16 vCPUs (AMD EPYC)."]}}